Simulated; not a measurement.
{"formula": "Nd2Te5", "space_group": "Cmcm", "property": "surface energy and work function", "of": {"face": "(0 1 0)", "termination": "2 Te, with Nd at 2.52 Å and Te at 3.49 Å beneath it as cut"}, "method": {"name": "r²SCAN+rVV10 on a slab", "program": "our DFT code", "known_error": "In our r²SCAN tests, work functions were 0.2 eV too low on average and up to 0.7 (37 faces of 16 crystals), and five elements' mean surface energies within 21% of measurement; compounds' are untested."}, "notes": ["The surface stress is rough: in our test on one face of a metal, it went from 0.8 to 1.9 N/m with the mesh and the thickness.", "Layers, chains or molecules can stay where the learned potential left them, with forces under the limit, so the outer atoms' moves are unsure.", "The cut breaks no bond between nearest neighbours.", "The slab is bare and stoichiometric. A learned potential (PET-OMat) chose its cut and starting positions, from which r²SCAN+rVV10 relaxed it. A reconstruction may have been missed, and no other thickness was tried.", "The values leave out spin–orbit coupling.", "The remaining notes are on the crystal's structure and ground state.", "Nd is calculated as trivalent, with its 4f electrons held in the core, so their moment and levels are left out. Its PAW file is pslibrary's, regenerated with an added f projector that was set by agreement with VASP.", "The ground state's values with spin–orbit coupling are our DFT code's without it, plus the changes that VASP finds in r²SCAN, since our DFT code can't add it with our PAW files that hold 4f electrons in the core."], "values": {"surface_energy_J_per_m2": 0.18, "cleavage_energy_meV_per_A2": 22.5, "work_function_eV": 5.08, "tensile_surface_stress_averaged_over_directions_N_per_m": 0.0, "outer_atoms_move_out_from_slab_middle_A": {"Te": 0.01}}, "structure": {"cell": {"a": 4.436, "b": 44.608, "c": 4.393}, "sites": [["Nd", "4c", 0, 0.0986, 0.25], ["Nd", "4c", 0, 0.307, 0.25], ["Te", "4c", 0, 0.1731, 0.25], ["Te", "4c", 0, 0.3797, 0.25], ["Te", "4c", 0, 0.5421, 0.25], ["Te", "4c", 0, 0.7501, 0.25], ["Te", "4c", 0, 0.9581, 0.25]], "relaxed_in": "r²SCAN+rVV10", "starting_structure": "a measured one from the Crystallography Open Database", "slab": {"atoms": 14, "thickness_A": 22.3, "surface_cell": {"a": 4.44, "b": 4.39, "gamma": 90.0}}}, "ground_state": {"method": "r²SCAN+rVV10", "program": "our DFT code", "energy_above_hull_meV_per_atom": 1, "magnetic_order_without_4f_moments": "none"}, "run_times": {"this_property": ["The learned potential PET-OMat, first guess at the structure, which DFT may not use (14 atoms): 9 s on 4 vCPUs (Intel Xeon).", "The learned potential PET-OMat, screening and relaxations of candidate slabs (at most 112 atoms, 14 faces): 3.0 min on 16 vCPUs (Intel Xeon).", "Our DFT code, r²SCAN+rVV10 relaxation in a fixed cell (14 atoms, 81 k-points, cell with vacuum, 4 steps): 47 s on 4 vCPUs (Intel Xeon Platinum 8488C).", "Our DFT code, r²SCAN+rVV10 single point, 2 runs (14 atoms): 90 s (507 k-points) and 1.8 min (169 k-points, cell with vacuum) on 4 vCPUs (Intel Xeon).", "Together these used 64 vCPU-minutes."]}}